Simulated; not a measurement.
{"formula": "C40H28MnN2O6", "space_group": "P-1", "property": "relaxed structure and formation energy", "method": {"name": "r²SCAN+rVV10", "program": "dft", "known_error": "On molecular and organic crystals with hydrogen in our tests, none with a Hubbard U, it put 14 formation energies 0.1 eV per atom below their measured enthalpies, and made volumes 5% too small, on average. Its competing phases and elements may have used any of our builds. Put on one zero, their energies agreed within 0.13 meV per atom in nine of ten, but about one magnetic run in fifty ended in another state."}, "notes": ["The hull is built from a list of measured and predicted phases of these elements, in the same method. Most of those were relaxed by a learned potential and then loosely by DFT, which in a few left the potential's cell as it was.", "In our tests the cohesive energies of 22 transition metals missed by 0.4 eV per atom on average, and a compound carries its elements' errors in proportion.", "The formation energy leaves out zero-point energy, which matters with so much hydrogen.", "The cohesive energy is relative to free atoms, and not to free molecules.", "An organic compound can lie far above the hull and still keep, since its bonds change only over high barriers.", "The groups are judged by their atoms' distances, and leave out bonds to metals.", "A label such as H1 counts that element's sites, in the structure's order.", "The formation energy is relative to N₂ molecules, H₂ molecules, antiferromagnetic δ-Mn (lower in r²SCAN+rVV10 than its usual form), graphite and O₂ molecules.", "Our list of phases has no other structure of this formula, so none was compared.", "Without a U, the gap in r²SCAN+rVV10 of a compound with moments on an open d shell can be several times too narrow.", "r²SCAN+rVV10 can choose the wrong magnetic order, or give one to a crystal that really has none."], "caution": "Some of these results are doubtful; see the notes after them.", "values": {"formation_energy_eV_per_atom": -0.136, "energy_above_hull_meV_per_atom": 215, "cohesive_energy_eV_per_atom": 5.38, "band_gap_eV": 0.69, "gap_is_direct": false, "least_direct_gap_eV": 0.73, "density_g_per_cm3": 1.55, "volume_Å3_per_atom": 9.59, "magnetic_order": "ferromagnetic", "kind_of_order_is_decided_in_this_method": false, "net_moment_μB_per_formula_unit": 5.0, "covalent_groups_of_non_metals_per_formula_unit": {"C5H5N": 2, "C15H9O3": 2}, "dimensions_of_bonding": 0, "is_polar": false, "nearest_neighbours_Å": {"H–C": 1.08, "C–O": 1.26, "N–C": 1.34, "C–C": 1.38, "Mn–O": 2.13}, "neighbours": {"N": "2 C at 1.34 Å (118° apart) and 1 Mn at 2.31 Å", "H1, H2, H3, H4, H5, H6, H7, H8, H9, H10, H11, H12, H13 and H14": "1 C at 1.08 to 1.09 Å", "Mn": "4 O (2 at 2.13 and 2 at 2.16 Å) and 2 N at 2.31 Å [MnO₄N₂ octahedron, angles 77 to 103°]", "C1, C2, C3, C4, C6, C13, C15, C16, C17, C18, C19 and C20": "1 H at 1.08 to 1.09 Å and 2 C at 1.38 to 1.41 Å (C–C–C 118 to 121°)", "C5 and C10": "3 C at 1.40 to 1.45 Å", "C7, C8, C9 and C11": "1 O at 1.26 to 1.37 Å and 2 C at 1.39 to 1.46 Å", "C12 and C14": "1 H at 1.08 to 1.09 Å, 1 N at 1.34 Å and 1 C at 1.39 Å (N–C–C 123°)", "O1 and O2": "1 C at 1.26 to 1.30 Å and 1 Mn at 2.13 to 2.16 Å (C–O–Mn 113°)", "O3": "2 C at 1.34 and 1.37 Å (122° apart)"}, "lowest_mixture_of_other_formulas": [{"formula": "C", "share_of_atoms": 0.477}, {"formula": "CH4", "space_group": "I-43m", "share_of_atoms": 0.211, "formation_energy_eV_per_atom": -0.258, "structure_is_from": "the Materials Project"}, {"formula": "NH3·H2O", "space_group": "Pbca", "share_of_atoms": 0.182, "formation_energy_eV_per_atom": -0.675}, {"formula": "H2O", "space_group": "R-3", "share_of_atoms": 0.078, "formation_energy_eV_per_atom": -1.067, "structure_is_from": "the Materials Project"}, {"formula": "MnO(OH)", "space_group": "P2_1/c", "share_of_atoms": 0.052, "formation_energy_eV_per_atom": -1.754, "structure_is_from": "the Materials Project"}], "energy_above_that_mixture_meV_per_atom": 215}, "structure": {"cell": {"a": 8.169, "b": 9.86, "c": 10.712, "alpha": 111.65, "beta": 96.5, "gamma": 107.79}, "sites": [["N", "2i", 0.2554, 0.0672, 0.9263], ["H", "2i", -0.0148, 0.4363, 0.1043], ["H", "2i", 0.0606, 0.1135, 0.7184], ["H", "2i", 0.0807, 0.9235, 0.5168], ["H", "2i", 0.1043, 0.3551, 0.9232], ["H", "2i", 0.1765, 0.7215, 0.5438], ["H", "2i", 0.2103, 0.8371, 0.799], ["H", "2i", 0.2626, 0.8295, 0.1151], ["H", "2i", 0.3249, 0.301, 0.0536], ["H", "2i", 0.3448, 0.0547, 0.4096], ["H", "2i", 0.4063, 0.5924, 0.7291], ["H", "2i", 0.3609, 0.6196, 0.9665], ["H", "2i", 0.4623, 0.5633, 0.1831], ["H", "2i", 0.4836, 0.1045, 0.2364], ["H", "2i", 0.492, 0.8301, 0.342], ["Mn", "1a", 0, 0, 0], ["C", "2i", 0.0203, 0.2033, 0.7052], ["C", "2i", 0.0062, 0.5434, 0.1937], ["C", "2i", 0.0454, 0.3401, 0.8206], ["C", "2i", 0.0592, 0.8171, 0.4258], ["C", "2i", 0.0874, 0.5633, 0.3257], ["C", "2i", 0.1136, 0.7032, 0.4414], ["C", "2i", 0.1232, 0.2982, 0.2443], ["C", "2i", 0.1466, 0.4462, 0.3451], ["C", "2i", 0.1916, 0.1981, 0.2877], ["C", "2i", 0.2868, 0.2585, 0.4297], ["C", "2i", 0.3055, 0.4097, 0.5217], ["C", "2i", 0.3084, 0.9565, 0.8463], ["C", "2i", 0.3615, 0.1723, 0.4809], ["C", "2i", 0.3739, 0.2157, 0.9897], ["C", "2i", 0.3955, 0.4752, 0.6613], ["C", "2i", 0.3979, 0.857, 0.1045], ["C", "2i", 0.4504, 0.2361, 0.6186], ["C", "2i", 0.4671, 0.3879, 0.7087], ["C", "2i", 0.4524, 0.7412, 0.0224], ["C", "2i", 0.479, 0.9892, 0.8277], ["O", "2i", 0.0428, 0.2421, 0.1138], ["O", "2i", 0.1668, 0.0618, 0.199], ["O", "2i", 0.2371, 0.498, 0.4795]], "relaxed_in": "r²SCAN+rVV10", "before_relaxation": {"source": "a measured one from the Crystallography Open Database", "space_group": "P-1", "cell": {"a": 8.31, "b": 10.095, "c": 11.167, "alpha": 113.36, "beta": 97.54, "gamma": 106.26}, "sites": [["N", "2i", 0.2547, 0.0685, 0.9334], ["H", "2i", 0.0025, 0.4539, 0.1287], ["H", "2i", 0.0546, 0.1331, 0.7199], ["H", "2i", 0.0861, 0.8963, 0.4988], ["H", "2i", 0.0901, 0.3623, 0.9052], ["H", "2i", 0.1615, 0.6964, 0.5256], ["H", "2i", 0.2209, 0.8466, 0.8072], ["H", "2i", 0.3003, 0.8244, 0.1214], ["H", "2i", 0.3247, 0.2891, 0.0491], ["H", "2i", 0.335, 0.0579, 0.4061], ["H", "2i", 0.3922, 0.5764, 0.709], ["H", "2i", 0.3916, 0.6415, 0.9835], ["H", "2i", 0.469, 0.5836, 0.2132], ["H", "2i", 0.4815, 0.0798, 0.2173], ["H", "2i", 0.499, 0.8247, 0.3532], ["Mn", "1a", 0, 0, 0], ["C", "2i", 0.011, 0.2102, 0.7019], ["C", "2i", 0.013, 0.54, 0.1983], ["C", "2i", 0.0346, 0.3447, 0.8151], ["C", "2i", 0.0614, 0.8075, 0.4244], ["C", "2i", 0.0883, 0.5573, 0.3256], ["C", "2i", 0.1116, 0.6952, 0.4402], ["C", "2i", 0.1204, 0.2935, 0.2441], ["C", "2i", 0.145, 0.4397, 0.343], ["C", "2i", 0.1881, 0.1943, 0.2848], ["C", "2i", 0.2833, 0.2554, 0.4239], ["C", "2i", 0.3023, 0.4047, 0.515], ["C", "2i", 0.3085, 0.9611, 0.8528], ["C", "2i", 0.357, 0.1704, 0.4729], ["C", "2i", 0.3657, 0.2153, 0.9912], ["C", "2i", 0.3921, 0.4704, 0.6516], ["C", "2i", 0.4153, 0.8546, 0.1077], ["C", "2i", 0.4454, 0.2341, 0.6064], ["C", "2i", 0.463, 0.3858, 0.6962], ["C", "2i", 0.4692, 0.7412, 0.0252], ["C", "2i", 0.4704, 0.9941, 0.8291], ["O", "2i", 0.0392, 0.2375, 0.1168], ["O", "2i", 0.1625, 0.0593, 0.1976], ["O", "2i", 0.2344, 0.4925, 0.4753]]}}, "measured": ["Measured at an unlisted temperature: a = 8.310 Å, b = 10.095 Å, c = 11.167 Å, α = 113.36°, β = 97.54° and γ = 106.26° (Kaizer et al., Chemical communications (Cambridge, England), 2007; COD 7102366). The relaxed volume is 7.0% smaller. In the measured cell, the relaxed fractional coordinates put every atom but H within 0.16 Å of its measured place, and every H within 0.34 Å. A measured place of H is often rough, above all where it was found with X-rays, which hardly see H and put it too near the atom that it is bonded to."], "notes_on_the_results": {"notes": ["DFT reaches this structure both by itself and after a learned potential has taken the relaxation's first steps. No distortion of lower symmetry was looked for, except any that an order of spins or orbitals brings, so the crystal may be unstable against one.", "Its volume ends 7% smaller than in the measured structure from which it began. The calculation leaves out thermal and zero-point expansion.", "The strongest bonds, judged by their lengths, form separate MnC₄₀O₆N₂H₂₈ groups, and the shortest contact between those is H–H at 2.26 Å. Between atoms other than H it is C–O at 3.11 Å.", "The magnetic order is undecided, since the lowest states are too close to rank with confidence. The spins lie 8.2 Å or more apart and hardly couple, so they would be paramagnetic at all but the lowest temperatures.", "The band gap runs from the top of the valence bands at the zone-boundary point k = (0, 0.5, 0) in the majority spin to the bottom of the conduction bands at the zone-boundary point k = (0, 0.5, 0) in the other. The least direct gap within one spin lies at the zone-boundary point k = (0, 0.5, −0.5). Here k is in the reciprocal axes of the conventional cell."]}, "run_times": {"relaxation_and_ground_state": ["The learned potential PET-OMat, first guess at the structure, which DFT may not use (77 atoms): 39 s on 4 vCPUs (Intel Xeon).", "r²SCAN+rVV10 single point, 18 runs (spin-polarised): from 14 s (77 atoms, 24 k-points, light settings) to 99 s (77 atoms, 64 k-points) on 16 vCPUs, summing to 14 min.", "r²SCAN+rVV10 relaxation, 5 runs (spin-polarised): from 35 s (77 atoms, 12 k-points, 10 steps) to 3.4 min (77 atoms, 36 k-points, 14 steps) on 16 vCPUs, summing to 8.4 min.", "r²SCAN+rVV10 single point with band energies, 3 runs (77 atoms, 64 k-points, spin-polarised): from 56 s (bands at 30 k-points) to 4.0 min (bands at 145 k-points) on 16 vCPUs, summing to 7.1 min.", "Together these used 8.0 vCPU-hours."]}}